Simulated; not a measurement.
{"material": "amorphous Al₅₁Si₄₉ oxynitride with 28% N", "family": "silicate, aluminate and oxynitride glasses", "design": {"Al": 51, "Mg": 0, "Sr": 0, "La": 0, "Y": 0, "Sc": 0, "Ta": 0, "Ti": 0, "nitrogen": 28}, "nominal_atomic_percent": {"Al": 20.15, "Si": 19.36, "O": 43.55, "N": 16.94}, "method": "A learned potential (a NEP fitted to r²SCAN) cooled 16 melts of about 400 atoms from 3774 K at 7 K/ps in LAMMPS. Anions were kept from pairing in the melts, and any percentage of N in the name is of the anions. The densities and neighbours are the potential's, at 300 K, over the 16 that stayed amorphous. The mean coordination counts the anions around a cation, which lie within 2.4 Å of Al and 2.1 Å of Si, or 0.1 Å more for nitrogen. The neighbours are counted in the same way. The rest are means over small cells, which the potential quenched faster. r²SCAN in the DFT code relaxed the atoms without spin, in a cell whose volume the potential had set, and HSE06 was run on the result. A gap lies between a cell's highest filled and lowest empty levels at Γ, so tail and defect states count. The formation energy is from the elements' crystals and O₂ and N₂ molecules, with no correction. The quench is many orders of magnitude faster than any real melt's, and the glass has no hydrogen or pores, so a deposited film may be denser or lighter. This composition may crystallise, unmix or lose nitrogen when it is really melted.", "check_against_measurements": {"summary": "This method's density was compared with 56 measurements on bulk silicate, aluminate and oxynitride glasses, of which 23 were new after the potential's last refit. It was 4% low on average and 11% low at worst, in the only glass with Ta, and a change between two glasses was off by 3.7% (root mean square). Only one glass had Ti, and every one with nitrogen also had Mg, Sr, Sc, Y or La. The number density is the same quantity over the known mean mass, so it has the same errors. No deposited film was compared, and nor was any gap, formation energy or coordination number.", "properties": {"density": {"bar": "met", "least_change_taken_as_resolved": "8%"}, "number density": {"bar": "met", "least_change_taken_as_resolved": "8%"}}}, "density_g_per_cm3": {"mean": 2.778, "standard_error": 0.012}, "atoms_per_nm3": {"mean": 82.746, "standard_error": 0.357}, "mean_coordination": {"mean": 4.159, "standard_error": 0.008}, "formation_energy_ev_per_atom": {"mean": -2.41, "standard_error": 0.011}, "r2scan_gap_ev": {"mean": 3.473, "standard_error": 0.113}, "hse06_gap_ev": {"mean": 4.392, "standard_error": 0.117}, "each_glass_density_g_per_cm3": [2.793, 2.782, 2.744, 2.74, 2.773, 2.789, 2.721, 2.777, 2.797, 2.726, 2.851, 2.903, 2.741, 2.755, 2.81, 2.741], "neighbours": {"Al": {"O": {"number": 3.17, "distance_angstrom": 1.832}, "N": {"number": 1.132, "distance_angstrom": 1.896}}, "Si": {"O": {"number": 2.375, "distance_angstrom": 1.65}, "N": {"number": 1.637, "distance_angstrom": 1.726}}}, "small_cells": {"asked": 6, "relaxed": 6, "with_hse06": 6, "whose_relaxation_ended_early": 0, "with_crystalline_order": 0}, "run_times": ["a learned potential's quench at 7 K/ps in LAMMPS, 4 melts to a run, 4 runs (400 to 402 atoms): 5,157 to 5,577 s each on 4 vCPUs (AMD EPYC).", "a learned potential's quench of 6 small cells in LAMMPS (81 atoms): 384 s on 4 vCPUs (AMD EPYC).", "r²SCAN relaxation, 6 runs (81 atoms): 18 to 48 s each on 16 vCPUs (AMD EPYC).", "r²SCAN single point, 6 runs (81 atoms): 6 to 10 s each on 16 vCPUs (AMD EPYC).", "HSE06 single point, 6 runs (81 atoms): 12 to 24 s each on 16 vCPUs (AMD EPYC, Intel Xeon)."]}